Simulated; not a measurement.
{"formula": "MgRhF6", "space_group": "R-3", "property": "barrier to an ion's migration", "of": {"ion": "Mg", "charge": 2, "mechanism": "interstitial", "path": "the easiest"}, "method": {"name": "r²SCAN in a supercell, on paths from nudged elastic bands in the learned potential PET-OMat", "program": "The DFT code, with UPET 0.3.1 and ASE 3.30 for the paths", "known_error": "For insulators' own interstitials we have compared only four barriers with measurements, and plain r²SCAN was 0.2 to 0.4 eV too low for F in three fluorites, and 0.06 for Ag in AgBr; none of those tests was on a magnet."}, "notes": ["The remaining notes are on the crystal's structure and ground state.", "r²SCAN can choose the wrong magnetic order, or give one to a crystal that really has none."], "caution": "Some of these results are doubtful; see the notes after them.", "structure": {"cell": {"a": 4.995, "c": 13.551}, "sites": [["Mg", "3a", 0, 0, 0], ["Rh", "3b", 0, 0, 0.5], ["F", "18f", 0.0089, 0.3706, 0.2491]], "relaxed_in": "r²SCAN", "starting_structure": "a calculated one from the Materials Project"}, "values": {"barrier_eV": null}, "ground_state": {"method": "r²SCAN", "program": "dft", "energy_above_hull_meV_per_atom": 0, "magnetic_order": "ferromagnetic", "kind_of_order_is_decided_in_this_method": false}, "notes_on_the_results": {"notes": ["Those differ slightly, which adds to the error of any difference between the runs, and can by itself fail a check.", "No barrier is given, since with the charge of Mg as a simple ion, the supercell of one of the interstitial's forms has no gap left, so either that isn't its charge or the supercell is too small.", "The search ran in the learned potential PET-OMat, in a supercell of 64 atoms that repeats every 10.0 Å, with the crystal's lattice held. The interstitial is made by adding Mg²⁺, against a uniform background charge.", "As the potential relaxes it in this supercell, without DFT, the interstitial can rest in several forms. Form A is at (0.67, 0.33, 0.03), with 6 F at 1.94 to 2.05 Å and 1 Rh at 2.72 Å. Form B, which is 0.07 eV higher, is at (0.67, 0.33, 0.14), with 6 F at 1.95 to 2.04 Å and 1 Mg at 2.87 Å. In r²SCAN, form A is the lowest, and form B is 0.03 eV higher.", "Energies are counted from the interstitial's lowest form, and the potential's values, in the same supercell, are in brackets. Those values, all of the potential's other figures below and the lengths of the hops come from structures that the potential relaxed and DFT didn't. The interstitial's hop calculated in r²SCAN is one from form A to form B, in which 2 atoms move, but not in step, by 2.91 and 2.61 Å, with its saddle at 1.27 eV (1.27).", "The potential's own energies, on structures that it relaxed and DFT didn't, give 1.27 eV in this supercell. Taken as they stand, DFT's give a path in the ab plane at 1.27 eV. That figure fails a check, so it may be far off, and doesn't count as a value.", "In the supercell the potential has 1.70 eV for the saddle that limits its own easiest path, and on the same structures, with no atom moved, a second potential, MACE-MPA-0, has 1.50 eV.", "The remaining notes are on the crystal's structure and ground state.", "The magnetic order is undecided, since the lowest states are too close to rank with confidence.", "The gap depends on the order: in r²SCAN and on the same k-points, another state, with opposed spins and no net moment, has a gap that is 0.11 eV wider.", "Without a U, the gap in r²SCAN of a compound with moments on an open d shell can be several times too narrow.", "The ground state leaves out spin–orbit coupling, which is strong on Rh, and can change or remove the moments, and with them the order and any gap."]}, "run_times": {"this_property": ["The learned potential PET-OMat, relaxations and nudged elastic bands for an interstitial's hops, then single points of the smaller cell in MACE-MPA-0 (65 atoms, at least 11 paths, minima and saddles relaxed again with 257 atoms): 22 min on 16 vCPUs (AMD EPYC).", "The learned potential PET-OMat, finite-difference Hessian to precondition DFT's steps, 3 runs (65 atoms): 39 to 40 s each on 4 vCPUs (AMD EPYC), summing to 2.0 min.", "r²SCAN single point, 2 runs (65 atoms, 9 k-points, spin-polarised, charged cell): 2.0 to 2.2 min each on 16 vCPUs (AMD EPYC).", "r²SCAN single point, 6 runs (65 atoms, 9 k-points, spin-polarised, charged cell): 22 to 54 s each on 16 vCPUs (AMD EPYC), summing to 3.8 min.", "Together these used 8.1 vCPU-hours."]}}